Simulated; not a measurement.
{"formula": "Ba2SnSbS5", "space_group": "Cmc2_1", "property": "Mössbauer parameters", "of": {"nucleus": "119Sn"}, "method": {"name": "r²SCAN+rVV10", "program": "dft", "known_error": "In our tests its isomer shifts missed 27 measured ones by 0.12 mm/s on average, and its splittings were typically a quarter off, and too large for tin(II)."}, "notes": ["The parameters are for atoms at rest. Velocities are for the γ ray of 23.87 keV. The splitting has the sign of eQVzz, for the excited level's tabulated quadrupole moment Q of −132 mb (Stone, IAEA, INDC(NDS)-0833, 2021).", "The isomer shift is against CaSnO₃ or SnO₂, from the density at the nucleus by a straight line that is fitted to the measured shifts of 27 sites. How well it ranks similar crystals hasn't been tested.", "Spin–orbit coupling is left out, which can move the gradients at and beside Sn and Sb. In our tests it moved some heavy elements' by next to nothing, and Bi's in Bi₂Se₃ by over half.", "Where the asymmetry is near 1, the signs and Vzz's axis say little."], "structure": {"cell": {"a": 4.486, "b": 17.929, "c": 12.176}, "sites": [["Ba", "4a", 0, 0.1144, 0], ["Ba", "4a", 0, 0.1277, 0.3821], ["Sn", "4a", 0, 0.4434, 0.237], ["Sb", "4a", 0, 0.2185, 0.6651], ["S", "4a", 0, 0.0365, 0.6538], ["S", "4a", 0, 0.2869, 0.0314], ["S", "4a", 0, 0.3143, 0.3223], ["S", "4a", 0, 0.3535, 0.6884], ["S", "4a", 0, 0.4967, 0.9174]], "relaxed_in": "r²SCAN+rVV10", "starting_structure": "a calculated one from the Alexandria database"}, "values": {"sites": {"Sn": {"isomer_shift_mm_per_s": 2.23, "quadrupole_splitting_mm_per_s": 0.88, "Vzz_1e21_V_per_m2": -9.54, "asymmetry": 0.86, "Vzz_axis": "along c"}}}, "ground_state": {"method": "r²SCAN+rVV10", "program": "dft", "energy_above_hull_meV_per_atom": 58, "magnetic_order": "none"}, "notes_on_the_results": {"notes": ["By Löwdin's projections, Sn's valence shell holds 1.41 s and 1.95 p electrons, of which the p orbital along the axis of Vzz holds 0.70 electrons, and the two across it 0.63 each on average. These counts move charge from anions to cations, so they compare only between sites with like neighbours, and to about 0.03 electron. In our tests an imbalance of under 0.2 electron followed the gradient poorly. In a few test crystals an s electron was worth about +3.6 mm/s of shift, and a p electron −0.4."]}, "run_times": {"this_property": ["r²SCAN+rVV10 single point with electric field gradients, 2 runs (18 atoms): 27 s (180 k-points) and 42 s (432 k-points) on 16 vCPUs (AMD EPYC).", "r²SCAN+rVV10 single point (18 atoms, 180 k-points): 46 s on 16 vCPUs (AMD EPYC).", "Together these used 31 vCPU-minutes."]}}